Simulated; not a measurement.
{"series": "Scattering at CoSi2(110), with adsorbed oxygen", "what_changes": "its amount", "about": "These values are gathered from the members' own records, and the series may have further members that aren't given here. A pair of members is compared in the methods that have both. The methods disagree on it if two put it in opposite orders, each by more than any stated margin, and it's otherwise too close to tell if one is within that margin. Signs are counted likewise. A percentage is null where the mean size is within the margin. Agreement between methods doesn't show that they're right.", "quantities": [{"quantity": "drift_lost", "methods_and_checks": ["Plane-wave PAW DFT in the DFT code gave the probabilities with which the face reflects each Bloch state at the Fermi level of a half-infinite crystal into each other one. Boltzmann's equation then gave what that costs a current along the face, with the crystal's own band velocities and one mean free path for all states. Nothing is fitted. Structures were relaxed in r²SCAN (with rVV10 under a sheet), in cells about 1 nm wide, but for steps and ordered layers. A learned potential first relaxed any defects and roughness, and annealed or melted any cover that was laid at random, which may have ordered. All methods share those structures. Faces and their endings were chosen by their geometry, and not by their energies. drift_lost is 0 for a face that keeps every electron's velocity along it, and 1 for a diffuse one, and it passes 1 where electrons are turned back. One minus it is the specularity that gives a thick film the same resistivity under Fuchs' boundary condition on this crystal's own Fermi surface. That isn't the one that the free-electron formula would fit, nor the share that keeps its wavevector. The added resistivity times the thickness is for one such face on a film that is much thicker than the mean free path, and doesn't depend on that path. Both are means over the current's directions in the face, unless one is named. A point defect's cross-section is the rise in drift_lost over the flat bare face's, times the area for each defect. The atoms are frozen. Left out are roughness on scales beyond the cell, any conduction by surface states or by a covering layer itself, collisions while an electron lingers at the face, and a thin film's own quantised bands. This method missed its lab check. The main method differed from 14 measured rises in resistivity of thin single-crystal films, of 6 elemental metals, by a factor of 1.8 on average (all too low), with a guessed roughness or cover and the other face diffuse. In the one magnet it was over fourfold too low. It differed from 12 measured effects of covering or roughening a face by a factor of 2.0 on average, and on differences between one metal's covers did hardly better than predicting none. Nearly all of those measurements are from one laboratory. No compound has a firm check. Earlier calculations of scattering at faces missed too. For adsorbates in eight small cells, a cutoff of 570 eV, a thicker slab and a denser self-consistent mesh each moved drift_lost by at most 1.5%, four times the summed k-points by at most 3% (but one bare face's by 7%), and a deeper and finer relaxation by at most 6%. Cells 1.5 times as wide moved it by at most 3% for four rough faces and by +13% for an oxidised one, and raised four lone adsorbates' cross-sections by 0 to 23%. A smearing of 0.2 eV can itself change a face's reflections. Quantum wave packets, in tight-binding models fitted to DFT, were run on wide unrelaxed films 4 to 10 nm thick, with a lifetime of 15 fs. Their rise over the bulk's resistivity was the following multiple of this model's for the same finite film: 1.07 to 1.4 for rough Cu(111) and Cu(100), 1.4 to 1.6 for rough Rh(111), 1.6 to 2.4 for rough Mo(100), 0.8 to 0.9 for flat Cu(111), 1.2 to 1.3 for flat Rh(111), and 1.6 to 1.9 for flat Mo(100). On flat Cu(100) they gave a rise of 2 to 4%, where this model gives under 0.5%."], "members": [{"member": "flat and bare", "note": "In this cell the flat bare face is reconstructed, with its outermost atoms 0.06 Å rms off the crystal's period. It may differ in another cell or when warm.", "r²SCAN": 0.299, "PBEsol": 0.303, "LAK": 0.296}, {"member": "one adsorbed O in the cell", "note": "It has one in each 120 Å². In this cell the flat bare face is reconstructed, with its outermost atoms 0.06 Å rms off the crystal's period. It may differ in another cell or when warm.", "r²SCAN": 0.447, "PBEsol": 0.452, "LAK": 0.454}, {"member": "about 8 O atoms on each nm², laid at random and annealed", "note": "In this cell the flat bare face is reconstructed, with its outermost atoms 0.06 Å rms off the crystal's period. It may differ in another cell or when warm. Its two samples' drift_lost differs by 0.16.", "r²SCAN": 0.818, "PBEsol": 0.829, "LAK": 0.826}, {"member": "about 16 O atoms on each nm², laid at random and annealed"}]}]}